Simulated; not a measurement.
{"fragment": "SiHCl2", "formula": "SiHCl2", "covered_by": "F*, 8 in the cell, or 5.1 a nm²", "face": "IrSi(011)", "about": "Part of a network of reactions for the thermal atomic layer deposition of IrSi on itself. The slab was cut from the crystal at rev-vdW-DF2's lattice (a = 5.556, b = 3.295, c = 6.265 Å), and is 7.4 Å thick, with its lowest 50% of atoms held and Si outermost. In rev-vdW-DF2 it had the lowest surface energy, by only 1 to 3%, of 38 endings of 9 low-index faces that aren't polar, each in its smallest cell, at chemical potentials midway between those of the film's equilibria with its two neighbouring solids. In rev-vdW-DF2's tests of this slab with Cl, CO and an adatom, a finer k-mesh than the energies' moved an energy of adsorption by up to 0.03 eV (1.6%), and more held layers by 0.07 eV (4.1%), where the percentages are of those energies' mean size.", "method": "Plane-wave PAW DFT in our DFT code. rev-vdW-DF2 made the structures and vibrations, from starts that learned potentials proposed, and r²SCAN+rVV10, optB88-vdW and RPBE are single points on those structures. optB88-vdW is close kin to rev-vdW-DF2, so their agreement shows little. RPBE has no dispersion, so it binds large fragments too weakly, to the slab and to each other. A star marks what is adsorbed. Energies are electronic, with no zero-point energy unless they say so. PET-MAD ran with D3 dispersion. The slab is Ir48Si48, with its lowest 48 atoms held, in a cell of 1.57 nm² by 22.5 Å, with a dipole correction. Its k-mesh is 2×2 shifted for structures and 2×2 shifted for energies, which are extrapolated from a Gaussian smearing of 0.2 eV. Each energy had a search for lower electronic states. rev-vdW-DF2's also tested for a magnet, and the other methods have spin only where it found one. In a bond or a structure the slab's atoms are marked (s) and the layer's (l), and z is from the slab's highest atom under the layer alone. Atoms count as bonded within 1.22 times the sum of their covalent radii plus 0.1 Å, and hollows of different stacking aren't told apart. Wavenumbers are with the slab held still, so by the reduced mass the stretch of a bond to one of its atoms is too low, by up to about half where that atom is much the lighter. The layer is held still too, so the stretch of a heavy atom's bond to one of its light atoms can be several times too low. The layer's copies are spectators, and whatever the equation names is added to them. Every structure has that same count, which stay whole on the slab but are arranged anew, and its energy is taken against the layer alone, as its own search arranged it, which needn't be the lowest way. What is added can squeeze the spectators into the rest of a small cell, which can cost more than on a wide face at this coverage. Only a metal atom that is added, bare or in a complex, may bond to spectators, and not if one of its ligands is their like. Any other bond to one counts as another species, and so as another step. Whether such a layer would form, or last at a process's temperature, isn't tested here.", "the_layer_alone_in_rev-vdW-DF2": {"copies_by_their_bonds": {"F to 1 Si": 8}}, "known_errors": ["Against 9 binding energies of H, O and small molecules on Ru, Rh and Ir, derived from measurements, the mean absolute error was 0.33 eV (29% of the mean size) in rev-vdW-DF2, 0.49 (43%) in r²SCAN+rVV10, 0.33 (29%) in optB88-vdW and 0.29 (25%) in RPBE. In rev-vdW-DF2, all of them were too strong. RPBE's error is mostly that of NH₃ and two alkanes, which it binds too weakly or not at all. In rev-vdW-DF2, 7 differences between them of over 0.2 eV (0.61 on average) were 25% off, and 100% had the right sign. So rev-vdW-DF2 missed our pass mark (0.2 eV and 25%, with differences under 50% off and 85% right in sign). Trends between faces are barely tested. No measured case had a halogen, a precursor or a large ligand, or was on Mo or a compound.", "That check is of clean faces. Among spectators only two values were checked, water's binding among O on Ru and CO's barrier to burning among O on Rh (with 0.44 of a layer, against the measured 0.5), and the mean absolute error was 0.18 eV (20% of the mean size) in rev-vdW-DF2, 0.33 (37%) in r²SCAN+rVV10, 0.18 (21%) in optB88-vdW and 0.27 (30%) in RPBE. These are too few for a pass.", "A lower arrangement may exist. A fragment that is no step's reactant has seldom had such a start.", "Of 161 random states and tops on covered faces, a search twice as long from another seed found one lower by over 0.1 eV for 29 (18%), by 1.12 eV at most, and only a higher one for 25. It found one for 1 of the 2 that had none.", "In 14 random cases with no spin in the narrower cells, VASP's r²SCAN+rVV10 gave the saddles' heights over their two ends within 0.008 eV of this program's on average (1.0% of their mean size), and 0.04 eV at worst."], "search": "The learned potential PET-MAD relaxed 64 starts, and then 32 changes to the lowest. Some were set aside, as it broke up (13 starts); it bonded to a spectator (7 starts); a spectator rose out of contact with the slab (6 starts); one of the slab's atoms left its site (1 start). Another learned potential relaxed the lowest again. DFT relaxed 1 of the proposed structures.", "reaction": "2 HCl(g) + SiH4(g) → SiHCl2* + 2.5 H2(g)", "its_energy_eV": {"covered": {"rev-vdW-DF2": -2.95, "r²SCAN+rVV10": -3.25, "optB88-vdW": -3.0, "RPBE": -1.49, "range": "1.76 eV, 66% of their mean size (0.30 eV without RPBE)", "signs": "agree"}, "clean": {"rev-vdW-DF2": -3.3, "r²SCAN+rVV10": -3.62, "optB88-vdW": -3.23, "RPBE": -2.3}}, "rise_from_the_clean_face_eV": {"rev-vdW-DF2": 0.35, "r²SCAN+rVV10": 0.37, "optB88-vdW": 0.23, "RPBE": 0.81, "range": "0.58 eV, 132% of their mean size (0.14 eV without RPBE)", "signs": "agree"}, "in_rev-vdW-DF2": {"bonded": "Cl to 1 Ir; Si to 1 Ir", "bonded_on_the_clean_face": "Si to 2 Ir; H to 1 Ir; Cl to 1 Si", "bonds_to_the_slab_Å": {"Cl1–Ir(s)": [2.8], "Si2–Ir(s)": [2.33]}, "own_bonds_Å": {"Cl1–Si2": 2.14, "Si2–H3": 1.48, "Si2–Cl4": 2.1}, "bader_charge_e": 0.53, "bader_charges_e": {"Cl1": -0.63, "Si2": 2.38, "H3": -0.58, "Cl4": -0.65}, "work_function_eV": {"the_layer_alone": 6.68, "with_it": 6.38}, "wavenumbers_cm-1": "81 104 113 131 139 187 313 427 491 740 799 2227", "to_the_nearest_spectators_Å": ["Si2–F(l) 2.94", "Cl4–F(l) 2.98", "Si2–F(l) 3.03"], "structure_Å": "Cl1 0.00 0.00 1.75; Si2 -1.50 -1.49 1.45; H3 -2.45 -1.17 2.53; Cl4 -0.72 -3.35 2.04; Ir(s) -0.46 1.05 -0.80; Ir(s) -2.10 -1.43 -0.80; F(l) -4.15 -2.76 1.62; F(l) 0.92 -5.80 1.59; F(l) -3.05 1.11 1.57"}, "doubts": ["Some of these results are doubtful; see the notes after them."], "notes_on_the_results": {"doubts": ["In rev-vdW-DF2 4 of 5 starts of SiHCl2* on the clean face didn't stay as they were. The lowest of those became SiHCl* + Cl*, 0.48 eV below the given state, which may be short-lived."]}, "run_times": ["a search for a fragment's layers with the learned potential PET-MAD (120 atoms): 2,787 s on 16 vCPUs (AMD EPYC).", "anneals by molecular dynamics, and relaxations with a learned potential, and not DFT (104 atoms): 129 s on one shared H100.", "relaxations with a learned potential, and not DFT, 2 runs (104 to 108 atoms): 1 to 2 s each on one shared H100.", "rev-vdW-DF2 relaxation of a slab in our DFT code, 3 runs (104 to 108 atoms): 81 to 118 s each on 16 vCPUs (AMD EPYC, Intel Xeon).", "rev-vdW-DF2 single point on a slab in our DFT code, with a search for lower electronic states, 3 runs (104 to 108 atoms): 74 to 324 s each on 16 vCPUs (AMD EPYC, Intel Xeon).", "a search for a fragment's poses with the learned potential PET-MAD (100 atoms): 554 s on 16 vCPUs (AMD EPYC).", "a search for a fragment's poses among spectators with the learned potential PET-MAD (108 atoms): 481 s on 16 vCPUs (AMD EPYC).", "r²SCAN+rVV10 single point on a slab in our DFT code, with a search for lower electronic states, 2 runs (104 to 108 atoms): 170 to 236 s each on 16 vCPUs (AMD EPYC, Intel Xeon).", "optB88-vdW single point on a slab in our DFT code, with a search for lower electronic states, 2 runs (104 to 108 atoms): 43 to 47 s each on 16 vCPUs (AMD EPYC).", "RPBE single point on a slab in our DFT code, with a search for lower electronic states, 2 runs (104 to 108 atoms): 42 to 49 s each on 16 vCPUs (AMD EPYC, Intel Xeon).", "rev-vdW-DF2 force constants of an adsorbate by finite differences in our DFT code (108 atoms): 413 s on 16 vCPUs (AMD EPYC)."]}